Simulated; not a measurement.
{"formula": "CdGeN2", "space_group": "I-42d", "property": "point defect", "of": {"defect": "interstitial Ge"}, "method": {"name": "r²SCAN supercell at one k-point, searched from several starting structures in PBEsol, relaxed in VASP, given its energies by single points in our DFT code, corrected for its size, and set against HSE06's band edges", "program": "VASP 6.6.1 for the supercells' structures, with our DFT code for their energies, our DFT code for the band edges and the permittivity, and pydefect 0.10.1 for the correction", "known_error": "This sort of defect wasn't checked systematically, but donors' levels deeper than 0.1 eV were 0.4 eV from measured ones on average, and anion vacancies' 0.6 eV; formation energies were 0.5 eV off for Schottky and Frenkel pairs, nearly all in halides, and a like calculation of neutral oxygen vacancies was 0.8 eV off. All those tests but the oxygen vacancies' had VASP's energies for the supercells, and not our DFT code's. The cells weren't relaxed again in our DFT code, which would usually change the energies only slightly. A capture's relaxation and emission peak are more sensitive to that."}, "notes": ["Charges from +4 to 0 were calculated, in a supercell of 64 atoms whose images lie 9.8 Å apart. There, at one mean-value k-point, away from Γ, VASP relaxed 19 defect structures with PBEsol, and then, with r²SCAN, the best at each charge that the defect held. A relaxation stops, often at its first step in the second functional, once it is predicted to gain under 4 meV more in the first or 8 meV in the second, and that gain is counted. One that runs out of steps may have up to 50 meV left. The size correction (after Kumagai and Oba) uses a static permittivity of 11.3 to 12.5 by axis.", "The remaining notes are on the crystal's structure and ground state.", "The gap in r²SCAN is typically 20 to 30% too narrow, by our tests."], "caution": "Some of these results are doubtful; see the notes after them.", "structure": {"cell": {"a": 4.92, "c": 8.624}, "sites": [["Cd", "4a", 0, 0, 0], ["Ge", "4b", 0, 0, 0.5], ["N", "8d", 0.3186, 0.25, 0.125]], "relaxed_in": "r²SCAN", "starting_structure": "a calculated one from the Materials Project"}, "values": {"host_band_gap_eV": 2.02, "stable_charges": [4, 3, 2, 1, 0], "further_charges_may_be_stable": true, "transition_levels": [{"charges": "+4/+3", "above_valence_band_eV": 0.91, "below_conduction_band_eV": 1.11}, {"charges": "+3/+2", "above_valence_band_eV": 0.97, "below_conduction_band_eV": 1.05}, {"charges": "+2/+1", "above_valence_band_eV": 1.96, "below_conduction_band_eV": 0.06, "kind": "shallow donor"}, {"charges": "+1/0", "above_valence_band_eV": 2.01, "below_conduction_band_eV": 0.02, "kind": "shallow donor"}], "formation_energy_with_fermi_level_at_valence_band_top_eV": {"+4": 0.02, "+3": 0.93, "+2": 1.9, "+1": 3.86, "0": 5.86}, "formation_energy_with_fermi_level_in_mid_gap_eV": 3.92, "growth_for_these_energies": {"chemical_potentials_from_elements_at_0_K_eV": {"Ge": -0.38}, "in_equilibrium_with": ["elemental Cd", "solid Ge₃N₄ from the Materials Project"]}, "unpaired_electrons": {"+4": 0, "+3": 1, "+2": 0}, "capture_of_a_carrier": {"charge_before": 3, "captures": "electron", "zero_phonon_line_eV": 1.05, "relaxation_energy_eV": 0.63, "mean_phonon_energy_meV": 35, "huang_rhys_factor": null, "classical_barrier_to_nonradiative_capture_eV": 0.07, "emission_peak_if_radiative_eV": null, "emission_width_at_300_K_eV": null}}, "ground_state": {"method": "r²SCAN", "program": "our DFT code", "energy_above_hull_meV_per_atom": 10, "magnetic_order": "none"}, "notes_on_the_results": {"notes": ["Aligned by the mean electrostatic potential, HSE06's valence-band top lies 0.55 eV below r²SCAN's, and its conduction-band bottom 0.21 eV above r²SCAN's, whose gap is 1.27 eV with the supercell's settings. Unless it is said below, a deep level stays put while those edges move, so its depth changes by that edge's shift.", "The formation energies and levels are from single points in our DFT code with r²SCAN, at the same k-point, on the structures that VASP relaxed: the perfect cell's and the defect's at charges of +4, +3, +2, +1 and 0. The elements' energies are our DFT code's too, as the chemical potentials are. The structures, the spins, the orbitals that decide which states count, the band masses and the relaxation that follows a capture are VASP's. So are r²SCAN's own gap and band edges above.", "The level (+2/+1) is shallow: no deeper state of its electron was found by a search that began in PBEsol, and a hydrogen-like model with a calculated band mass of 0.16 free-electron masses binds it by roughly 0.063 eV. The level (+1/0) is shallow: no deeper state of its electron was found by a search that began in PBEsol, and a hydrogen-like model with a calculated band mass of 0.16 free-electron masses binds it by roughly 0.016 eV.", "At a charge of +2, it has 3 N at 1.93 to 2.05 Å, and one Cd atom has moved 0.8 Å away from it. At a charge of +3, with one unpaired electron and 65% of the atoms' spin on two N and one Ge, it has 4 N at 1.97 to 2.09 Å, and one Cd atom has moved 0.9 Å away from it. At a charge of +4, it has 4 N at 1.93 Å, and one Cd atom has moved 0.9 Å away from it.", "By these energies the crystal can't form from N₂ at 1000 K and 1 bar (−1.03 eV for N), so the growth that needs the least of that gas is taken, whether or not it is the best. From its element at 0 K, whatever else that would form, it costs 0.38 eV less.", "At a charge of +3 the defect can capture an electron from the conduction-band bottom, which frees 1.05 eV. The atoms then move, by 7.6 amu^½ Å in mass-weighted distance, and give 0.63 eV to phonons, so the emission peaks at 0.43 eV. Of that relaxation, 0.16 eV is the correction for the cell's size, mostly for the ions' polarisation beyond it. The motion and its forces are only those within the cell. By the forces that set off that motion, the phonons' mean energy is 35 meV, and so the Huang–Rhys factor is 18. That makes the band 0.35 eV wide at half its height in the cold, and 0.45 eV at 300 K. The two states' parabolas cross 0.07 eV up, which is the classical barrier to capture without light. Any error in HSE06's gap passes into these energies. Stiff modes rule the phonons' mean energy, and far softer ones the atoms' motion, so that Huang–Rhys factor can't be trusted. By these energies so much of what the capture frees goes to phonons that it would hardly give light, so its peak and width are only for information. In our tests in GaN, this method's emission peaks were 0.15 to 0.9 eV too low.", "No run was made at a negative charge, since the search stops where PBEsol shows no level of the defect's own for more electrons, so such a state isn't ruled out. No search was made for a distortion that traps its electron on the host's atoms, and one so light is taken to stay free.", "The size correction reaches 3.4 eV, so the energy at a charge of +4 and +3 is less sure. The charge +3 is stable by only 0.03 eV, which is within this method's error, so it may not be stable at all. Each charge's spin was chosen at a k-point that splits degenerate levels, and in PBEsol unless another came close there, so a higher one may be the true one. Only its likeliest places were calculated, so a lower one may have been missed. Only the nearest neighbours are listed, so longer bonds may be left out.", "The remaining notes are on the crystal's structure and ground state.", "The crystal lies 10 meV per atom above another structure of this formula, one from the Materials Project in space group Pna2_1."]}, "run_times": {"this_property": ["Our DFT code, r²SCAN single point (8 atoms, 5×5×5 k-mesh): 8 s on 4 vCPUs (AMD EPYC).", "Our DFT code, HSE06 single point with band energies (8 atoms, 128 k-points, bands at 1 k-point): 18 s on 16 vCPUs (AMD EPYC).", "Our DFT code, r²SCAN single point with band energies (8 atoms, 6×6×6 k-mesh, bands at 4 k-points): 10 s on 4 vCPUs (AMD EPYC).", "Our DFT code, r²SCAN DFPT Γ-point phonons, permittivity and Born charges with their ground state (8 atoms, 200 k-points, 600-point k-mesh for the density and further k-points of its own for the field's response): 42 s on 16 vCPUs (AMD EPYC).", "pydefect, finite-size charge corrections, 20 runs: 2 to 3 s each on 4 vCPUs, summing to 49 s.", "Our DFT code, r²SCAN single point, 6 runs (1 k-point): from 43 s (64 atoms) to 2.1 min (65 atoms, spin-polarised, charged cell) on 4 vCPUs (Intel Xeon), summing to 7.8 min.", "Its runs, timed or not, include those on the perfect crystal, and any on an element, but not those behind its hull of competing phases."]}}